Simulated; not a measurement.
{"formula": "ZrPSe", "space_group": "Immm", "property": "plasma frequency and Fermi velocity", "method": {"name": "r²SCAN", "program": "The DFT code and BoltzTraP2 26.3.1", "known_error": "In our tests on 28 metals, its plasma frequencies missed the measured ones by 13% in the median and were mostly too high, most of all in the magnets Fe and FeSn, at 1.7 and 2.6 times the measured."}, "notes": ["BoltzTraP2 interpolated the bands from 2186 irreducible k-points. The sums over the Fermi surface are at 300 K, without spin–orbit coupling. The plasma frequency is Drude's, unscreened. All electrons are taken to have one mean free path λ, which isn't calculated. Correlations that make electrons heavier are left out."], "caution": "Some of these results are doubtful; see the notes after them.", "structure": {"cell": {"a": 3.601, "b": 5.04, "c": 12.818}, "sites": [["Zr", "4i", 0, 0, 0.3734], ["P", "4g", 0, 0.2278, 0], ["Se", "4j", 0.5, 0, 0.2116]], "relaxed_in": "r²SCAN", "starting_structure": "a calculated one from the Alexandria database"}, "values": {"plasma_frequency_eV": 1.37, "rms_fermi_velocity_1e5_m_per_s": 3.5, "resistivity_times_mean_free_path_1e-16_ohm_m2": 106, "lowest_plasma_frequency_eV": 0.64, "highest_plasma_frequency_eV": 2.07, "resistivity_times_mean_free_path_along_best_axis_1e-16_ohm_m2": 51.4, "resistivity_times_mean_free_path_along_worst_axis_1e-16_ohm_m2": 327}, "ground_state": {"method": "r²SCAN", "program": "dft", "energy_above_hull_meV_per_atom": 26, "magnetic_order": "none"}, "notes_on_the_results": {"notes": ["The plasma frequency is 2.07 eV along a, 0.98 along c and 0.64 along b, with a root mean square of 1.37. On their own k-mesh, these sums have 0.11 states per eV and atom at the Fermi level.", "The resistivity times λ is 51.4 × 10⁻¹⁶ Ω m² along a, 171 along c and 327 along b, with a harmonic mean of 106.", "In this method it has few carriers, whose number rests on a slight overlap of the bands, so these figures are only rough."]}, "run_times": {"this_property": ["r²SCAN single point with band energies (6 atoms, 384 k-points, bands at 149 k-points): 15 s on 4 vCPUs (AMD EPYC).", "r²SCAN single point with band energies, 6 runs (6 atoms, 384 k-points): from 7 s (bands at 312 k-points) to 19 s (bands at 2,186 k-points) on 16 vCPUs (AMD EPYC), summing to 59 s.", "BoltzTraP2, band interpolation and Boltzmann transport, 4 runs (6 atoms, 5 bands): from 3 s (312 irreducible k-points) to 26 s (2,186 irreducible k-points) on 4 vCPUs (AMD EPYC), summing to 38 s.", "Together these used 19 vCPU-minutes."]}}